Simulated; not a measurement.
{"formula": "HfTiNb4", "space_group": "P-1", "property": "electric field gradients and quadrupole couplings", "method": {"name": "r²SCAN", "program": "dft", "known_error": "In our tests on 74 crystals, 83 quadrupole couplings of various elements lay typically 10% from the measured ones, and within 25% four times in five, though small ones can be far off."}, "notes": ["The gradients are for atoms at rest. Vzz is the tensor's principal value of largest size. A coupling is the size of eQVzz/h, for the isotope's tabulated quadrupole moment Q (Stone, IAEA, INDC(NDS)-0833, 2021). A site's number counts its element's sites in the structure's order.", "Spin–orbit coupling is left out, which can move the gradients at and beside Hf. In our tests it moved some heavy elements' by next to nothing, and Bi's in Bi₂Se₃ by over half."], "caution": "Some of these results are doubtful; see the notes after them.", "values": {"sites": {"Hf": {"Vzz_1e21_V_per_m2": 12.6, "asymmetry": 0.78, "isotope": "177Hf", "quadrupole_coupling_size_MHz": 1031, "highest_NQR_line_MHz": 207}, "Ti": {"Vzz_1e21_V_per_m2": -1.72, "asymmetry": 0.55, "isotope": "49Ti", "quadrupole_coupling_size_MHz": 10.3, "highest_NQR_line_MHz": 2.13}, "Nb1": {"Vzz_1e21_V_per_m2": 10.4, "asymmetry": 0.18, "Vzz_axis": "along its bonds to Hf and Nb", "isotope": "93Nb", "quadrupole_coupling_size_MHz": 80.2, "highest_NQR_line_MHz": 13.3}, "Nb2": {"Vzz_1e21_V_per_m2": 8.16, "asymmetry": 0.1, "Vzz_axis": "towards a neighbouring Ti", "isotope": "93Nb", "quadrupole_coupling_size_MHz": 63.2, "highest_NQR_line_MHz": 10.5}}}, "structure": {"cell": {"a": 3.351, "b": 5.527, "c": 6.714, "alpha": 68.33, "beta": 88.18, "gamma": 75.13}, "sites": [["Hf", "1a", 0, 0, 0], ["Ti", "1b", 0, 0, 0.5], ["Nb", "2i", 0.3336, 0.3507, 0.6522], ["Nb", "2i", 0.3347, 0.3504, 0.1635]], "relaxed_in": "r²SCAN", "starting_structure": "a calculated one from the Alexandria database"}, "ground_state": {"method": "r²SCAN", "program": "dft", "energy_above_hull_meV_per_atom": 65, "magnetic_order": "none"}, "notes_on_the_results": {"notes": ["By Löwdin's projections, Nb1's d orbitals hold 4.48 electrons, and dxy + dx²−y² − (dxz + dyz)/2 − dz² is −0.17, with z along the axis of Vzz; Nb2's d orbitals hold 4.44 electrons, and dxy + dx²−y² − (dxz + dyz)/2 − dz² is −0.15, with z along the axis of Vzz. These counts move charge from anions to cations, so they compare only between sites with like neighbours, and to about 0.03 electron. A positive imbalance makes Vzz more positive, but uneven p orbitals, which aren't counted, often outweigh it.", "At Hf and Ti, a coarser mesh of k-points may change the gradient by up to a quarter, or by 0.04 × 10²¹ V/m² where it is small."]}, "run_times": {"this_property": ["r²SCAN single point with electric field gradients, 2 runs (6 atoms): 37 s (3,960 k-points) and 38 s (1,760 k-points) on 16 vCPUs.", "r²SCAN single point (6 atoms, 945 k-points): 24 s on 16 vCPUs (AMD EPYC).", "Together these used 26 vCPU-minutes."]}}